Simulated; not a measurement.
{"formula": "SrLa5Sb6", "space_group": "C2/m", "property": "electric field gradients and quadrupole couplings", "method": {"name": "r²SCAN+rVV10", "program": "dft", "known_error": "In our tests on 74 crystals, 83 quadrupole couplings of various elements lay typically 10% from the measured ones, and within 25% four times in five, though small ones can be far off."}, "notes": ["Spin–orbit coupling is left out, which can move the gradients at and beside Sb. In our tests it moved some heavy elements' by next to nothing, and Bi's in Bi₂Se₃ by over half."], "caution": "Some of these results are doubtful; see the notes after them.", "structure": {"cell": {"a": 8.03, "b": 13.907, "c": 8.025, "beta": 109.47}, "sites": [["Sr", "2a", 0, 0, 0], ["La", "2d", 0, 0.5, 0.5], ["La", "4g", 0, 0.3328, 0], ["La", "4h", 0, 0.1647, 0.5], ["Sb", "4i", 0.2558, 0, 0.7474], ["Sb", "8j", 0.2453, 0.33, 0.7466]], "relaxed_in": "r²SCAN+rVV10", "starting_structure": "a calculated one from the Alexandria database"}, "values": {"sites": null}, "ground_state": {"method": "r²SCAN+rVV10", "program": "dft", "energy_above_hull_meV_per_atom": 38, "magnetic_order": "none"}, "notes_on_the_results": {"notes": ["The gradients are for atoms at rest. Vzz is the tensor's principal value of largest size, in 10²¹ V/m², and η its asymmetry. C_Q is the size of eQVzz/h, for ¹²¹Sb, which has spin 5/2 and Q = −543 mb (Stone, IAEA, INDC(NDS)-0833, 2021). A site's number counts its element's sites in the structure's order. None is given as a value, since a gradient at Sb didn't settle.", "The gradient at Sb1 didn't settle, since its Vzz of about +1.04 changes by 0.36 on a coarser mesh of k-points.", "The gradient at Sb2 didn't settle, since its Vzz of about −0.92 changes by 0.36 on a coarser mesh of k-points.", "Vzz at other sites: Sr +0.10, La1 −2.85, La2 −0.47, La3 +1.53.", "At another element's site that isn't called unsure, a coarser mesh of k-points may change the gradient by up to a quarter, or by 0.04 × 10²¹ V/m² where it is small."]}, "run_times": {"this_property": ["r²SCAN+rVV10 single point with electric field gradients, 2 runs (12 atoms): 21 s (6×6×6 k-mesh) and 36 s (8×8×8 k-mesh) on 16 vCPUs (AMD EPYC)."]}}